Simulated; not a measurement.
{"formula": "Cd3ZnSe4", "space_group": "P-43m", "property": "point defect", "of": {"defect": "Cd on Zn's site"}, "method": {"name": "DD-RSH-CAM supercell at one k-point, with the atoms held where r²SCAN+rVV10 left them after a search in PBEsol, and corrected for its size", "program": "VASP 6.6.1, with our DFT code for the band gap and the permittivities, and pydefect 0.10.1 for the correction", "known_error": "This sort of defect wasn't checked systematically, but donors' levels deeper than 0.1 eV were 0.4 eV from measured ones on average, and anion vacancies' 0.2 eV."}, "notes": ["Charges from +2 to −2 were calculated, in a supercell of 48 atoms whose images lie 10.4 Å apart. There, at one mean-value k-point, away from Γ, VASP relaxed 13 defect structures with PBEsol, and then, with r²SCAN+rVV10, the best at each charge that the defect held. A relaxation stops, often at its first step in the second functional, once it is predicted to gain under 4 meV more in the first or 8 meV in the second, and that gain is counted. One that runs out of steps may have up to 50 meV left. The size correction (after Kumagai and Oba) uses a static permittivity of 9.8.", "An electron that might trap itself beside it wasn't sought. Only the nearest neighbours are listed, so longer bonds may be left out.", "The remaining notes are on the crystal's structure and ground state.", "The gap in r²SCAN+rVV10 is typically 20 to 30% too narrow, by our tests."], "values": {"host_band_gap_eV": 2.21, "stable_charges": [0], "transition_levels": []}, "structure": {"cell": {"a": 5.984}, "sites": [["Cd", "3c", 0, 0.5, 0.5], ["Zn", "1a", 0, 0, 0], ["Se", "4e", 0.2376, 0.2376, 0.2376]], "relaxed_in": "r²SCAN+rVV10", "starting_structure": "a calculated one from the Materials Project"}, "ground_state": {"method": "r²SCAN+rVV10", "program": "our DFT code", "energy_above_hull_meV_per_atom": 9, "magnetic_order": "none"}, "notes_on_the_results": {"notes": ["VASP then ran DD-RSH-CAM on two of the defect's structures and on the perfect cell, with the atoms held. Those are the states that were stable in r²SCAN or might become so, and the hybrid hasn't tested any other charge. The valence-band top is the perfect cell's highest level, moved by r²SCAN's step from its k-point to the true top, and the gap of 2.2 eV is DD-RSH-CAM's by our DFT code. DD-RSH-CAM's share of exact exchange falls from 100% at short range to 15% at long range, which is the inverse of the crystal's electronic permittivity, and is half way between at 0.4 Å.", "The defect is neutral at every Fermi level, with no level found in the gap. No positive state was found to be stable in the gap (though the crossing (+2/0) lies only 0.28 eV inside the valence band). No negative state was found to be stable in the gap.", "Counting from the valence-band top, the study from r²SCAN+rVV10's energies, in HSE06's gap of 1.7 eV, has no level in the gap.", "At a charge of 0, it has 4 Se at 2.63 Å, where Zn had 4 Se at 2.46 Å."]}, "run_times": {"this_property": ["Our DFT code, r²SCAN DFPT permittivity and Born charges with their ground state (8 atoms, 108 k-points, 500-point k-mesh for the density and further k-points of its own for the field's response): 2.0 min on 4 vCPUs (Intel Xeon Platinum 8488C).", "Our DFT code, RPA@r²SCAN dielectric matrix at one q-point with its ground state (8 atoms, 4 k-points, 894 empty bands, 150 eV screening cutoff): 12 s on 16 vCPUs (Intel Xeon).", "Our DFT code, DD-RSH-CAM single point (8 atoms, 5×5×5 k-mesh): 24 s on 16 vCPUs (AMD EPYC).", "Our DFT code, r²SCAN single point, 2 runs (8 atoms): 8 s (54 k-points) and 8 s (256 k-points) on 4 vCPUs (AMD EPYC).", "Our DFT code, r²SCAN single point with band energies, 3 runs (8 atoms): from 5 s (5×5×5 k-mesh, bands at 4 k-points) to 9 s (54 k-points, bands at 19 k-points) on 4 vCPUs (AMD EPYC), summing to 21 s.", "Our DFT code, HSE06 single point (8 atoms, 5×5×5 k-mesh): 32 s on 16 vCPUs (AMD EPYC).", "Our DFT code, r²SCAN DFPT Γ-point phonons, permittivity and Born charges with their ground state (8 atoms, 108 k-points, 500-point k-mesh for the density and further k-points of its own for the field's response): 44 s on 16 vCPUs (AMD EPYC).", "pydefect, finite-size charge corrections, 18 runs: 2 to 3 s each on 4 vCPUs, summing to 45 s.", "Its runs, timed or not, include those on the perfect crystal, and the semilocal search for the defect's structures."]}}